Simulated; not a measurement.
{"formula": "Bi3ScO6", "space_group": "R-3", "property": "surface energy and band edges", "of": {"face": "(1 0 -1 1)", "terminations": ["O, with Bi at 0.30 Å and O at 0.67 Å beneath it as cut", "Bi, with O at 0.24 Å beneath it as cut"]}, "method": {"name": "r²SCAN on a slab", "program": "dft"}, "notes": ["The cut breaks 10.6 Bi–O (2.13 to 2.68 Å) and 2.1 Sc–O (2.13 Å) bonds per nm², besides 2.1 Bi–O (2.84 Å) contacts, for the two new faces together.", "The slab's two sides differ, so its energy and stress are their means, and any pair of numbers is in the order of the terminations.", "The slab is bare and stoichiometric. A learned potential (PET-OMat) chose its cut.", "The values leave out spin–orbit coupling.", "The remaining notes are on the crystal's structure and ground state.", "With spin–orbit coupling a gap in r²SCAN is usually too narrow, so it needn't be nearer the real one than the gap without."], "caution": "Some of these results are doubtful; see the notes after them.", "values": {"mean_surface_energy_J_per_m2": null, "ionisation_energy_eV": null, "electron_affinity_eV": null}, "structure": {"cell": {"a": 10.219, "c": 10.647}, "sites": [["Bi", "18f", 0.0488, 0.2577, 0.2023], ["Sc", "3a", 0, 0, 0], ["Sc", "3b", 0, 0, 0.5], ["O", "18f", 0.0213, 0.1723, 0.8767], ["O", "18f", 0.0533, 0.1965, 0.3928]], "relaxed_in": "r²SCAN", "starting_structure": "a calculated one from the Alexandria database", "slab": {"atoms": 60, "thickness_A": 20.4, "surface_cell": {"a": 6.89, "b": 6.89, "gamma": 95.8}}}, "ground_state": {"method": "r²SCAN", "program": "dft", "energy_above_hull_meV_per_atom": 59, "magnetic_order": "none"}, "notes_on_the_results": {"notes": ["As cut, the slab has an electric field inside, from a polar cut or from charge that passes between its sides, and it wasn't relaxed. Another termination of this face needn't have one. Such a field tilts a slab's levels, and makes its energy depend on its thickness. So its figures are unreliable, and none is given as a value.", "The remaining notes are on the crystal's structure and ground state.", "Without spin–orbit coupling, a wide gap in r²SCAN of an oxide of Bi is typically within about 10% of the measured edge of absorption."], "on_the_method": {"known_error": "None applies, since it gives no value."}}, "run_times": {"this_property": ["The learned potential PET-OMat, first guess at the structure, which DFT may not use (20 atoms): 9 s on 4 vCPUs (AMD EPYC).", "The learned potential PET-OMat, screening and relaxations of candidate slabs, 4 runs (at most 128 atoms): from 1.7 min (1 face) to 8.8 min (14 faces) on 16 vCPUs, summing to 15 min.", "r²SCAN relaxation in a fixed cell, 2 runs (cell with vacuum): 4 s (60 atoms, 6 k-points, 9 steps) and 5 s (80 atoms, 4 k-points, 6 steps) on one H100 GPU.", "r²SCAN single point, 6 runs: from 10 s (20 atoms, 36 k-points) to 1.7 min (80 atoms, 4 k-points, cell with vacuum) on 4 vCPUs, summing to 3.5 min.", "r²SCAN relaxation in a fixed cell, 4 runs (cell with vacuum): from 57 s (80 atoms, 6 k-points, 9 steps) to 3.5 min (100 atoms, 6 k-points, 15 steps) on 16 vCPUs (Intel Xeon), summing to 8.1 min.", "r²SCAN single point, 11 runs: from 8 s (60 atoms, 4 k-points, cell with vacuum) to 3.7 min (60 atoms, 64 k-points, cell with vacuum) on 16 vCPUs, summing to 14 min.", "r²SCAN single point with band energies, 3 runs (cell with vacuum): from 68 s (80 atoms, 9 k-points, bands at 17 k-points) to 4.3 min (120 atoms, 4 k-points, bands at 14 k-points) on 16 vCPUs (Intel Xeon), summing to 7.4 min.", "r²SCAN single point with band energies, 2 runs (20 atoms, bands at 1 k-point): 9 s (3×3×3 k-mesh) and 12 s (54 k-points) on 4 vCPUs (Intel Xeon).", "HSE06 single point with band energies (20 atoms, 54 k-points, bands at 1 k-point): 44 s on 16 vCPUs (AMD EPYC).", "HSE06 single point, 2 runs (4 k-points, cell with vacuum): 45 s (60 atoms) and 2.2 min (80 atoms) on 16 vCPUs (AMD EPYC).", "Together these used 13 vCPU-hours and 9 s of an H100.", "These runs were for 5 cuts of its faces together."]}}